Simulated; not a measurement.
{"formula": "Cs2Rb2HgSb2", "space_group": "R-3m", "property": "spin–orbit splittings at the band edges", "method": {"name": "r²SCAN with spin–orbit coupling", "program": "dft", "known_error": "In our tests on 11 semiconductors with no atom heavier than tellurium, r²SCAN's split-off energies were typically 5% under the measured ones (in Carrier and Wei, arXiv:cond-mat/0403409), while its gaps are usually too narrow, and its spin splittings have had only one test against measurement (Sakano et al., arXiv:1205.3005)."}, "notes": ["The bands, and so the gap, were made self-consistent with spin–orbit coupling, with no atom moved.", "The crystal has an inversion, which with time reversal keeps every level twofold, so no band's spins are split.", "Coordinates of k are in the reciprocal axes of the conventional cell.", "The remaining notes are on the crystal's structure and ground state.", "Without spin–orbit coupling, a narrow gap in r²SCAN+rVV10 of a compound of Sb, Te, Hg or Tl can be too wide as well as too narrow."], "structure": {"cell": {"a": 6.37, "c": 30.12}, "sites": [["Cs", "6c", 0, 0, 0.3763], ["Rb", "6c", 0, 0, 0.2081], ["Hg", "3a", 0, 0, 0], ["Sb", "6c", 0, 0, 0.0884]], "relaxed_in": "r²SCAN+rVV10", "starting_structure": "a calculated one from the Open Quantum Materials Database"}, "values": {"r²SCAN_gap_without_the_coupling_eV": 1.24, "r²SCAN_gap_with_the_coupling_eV": 1.21, "valence_top_at": "near k = (0.01, 0.43, 0.04)", "conduction_bottom_at": "Γ", "valence_spin_splitting_meV": 0, "valence_spin_splitting_coefficient_α_eV_Å": 0, "conduction_spin_splitting_meV": 0, "conduction_spin_splitting_coefficient_α_eV_Å": 0}, "ground_state": {"method": "r²SCAN+rVV10", "program": "dft", "energy_above_hull_meV_per_atom": 1, "magnetic_order": "none"}, "notes_on_the_results": {"notes": ["Without the coupling, neither edge is a threefold level that lies clear of the other bands, so no split-off energy is given."]}, "run_times": {"this_property": ["r²SCAN single point, 2 runs (7 atoms): 7 s (36 k-points) and 13 s (108 k-points) on 4 vCPUs (Intel Xeon).", "r²SCAN single point with band energies, 2 runs (7 atoms, 36 k-points): 15 s (bands at 20 k-points) and 21 s (bands at 39 k-points) on 4 vCPUs (Intel Xeon).", "r²SCAN+SOC single point with band energies (7 atoms, 36 k-points, with a search for the band edges over many further k-points): 11 s on 16 vCPUs (Intel Xeon).", "Together these used 6.7 vCPU-minutes."]}}